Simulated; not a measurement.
{"formula": "SiPN3", "space_group": "P2_1", "property": "Bader charges", "method": {"name": "r²SCAN, with Bader's analysis of the density", "program": "our DFT code", "known_error": "In our tests on over 100 crystals, our DFT code's and VASP's mean charges of an element differed by 0.01 e in the median, and by about 0.3 e at most, in perchlorates, where our DFT code's match a calculation with all the electrons."}, "notes": ["Sites are numbered by element in the order of the structure's list, and are given only where an element's atoms differ by 0.05 e or more.", "A Bader charge is not an oxidation state: in a salt it's usually smaller, and in an alloy it also counts how the atoms share the space.", "Our own script averages the atoms' charges, and gives any maximum of the density on a bond between two like atoms of a non-metal or metalloid to those atoms.", "The remaining notes are on the crystal's structure and ground state.", "The gap in r²SCAN is typically 20 to 30% too narrow, by our tests."], "values": {"mean_charges_e": {"Si": 3.22, "P": 3.64, "N": -2.29}, "charges_of_unlike_sites_e": {"N1": -2.34, "N2": -2.24, "N3": -2.28}, "mean_basin_volumes_Å3": {"Si": 3.1, "P": 3.4, "N": 16.5}}, "structure": {"cell": {"a": 5.252, "b": 4.674, "c": 5.253, "beta": 119.66}, "sites": [["Si", "2a", 0.1746, 0, 0.1754], ["P", "2a", 0.4921, 0.4924, 0.1643], ["N", "2a", 0.1667, 0.3537, 0.0698], ["N", "2a", 0.273, 0.9318, 0.5176], ["N", "2a", 0.4145, 0.8385, 0.0685]], "relaxed_in": "r²SCAN", "starting_structure": "a calculated one from the Materials Project"}, "ground_state": {"method": "r²SCAN", "program": "our DFT code", "energy_above_hull_meV_per_atom": 10, "magnetic_order": "none"}, "run_times": {"this_property": ["Our DFT code, r²SCAN single point with Bader charges (10 atoms, 320 k-points): 27 s on 4 vCPUs (AMD EPYC)."]}}